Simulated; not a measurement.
{"film": "amorphous In–Ga–Zn oxide (In:Ga:Zn = 3:1:1)", "defect": "a doubly ionised oxygen vacancy", "series": "Oxygen vacancies in whole cells of amorphous In–Ga–Zn oxides, from film to film", "method": "Plane-wave PAW DFT in our DFT code, at the one k-point (¼, ¼, ¼) and at the film's own fixed lattice. r²SCAN found the structures, with the middle of a smooth cutoff at 330 eV in the searches and then at 540 eV. HSE06, DD-PBE0 and HISS are single points at those structures, at 510 eV. DD-PBE0 has 1/ε∞ = 0.26 of exact exchange, by the film's calculated ε∞, and HISS is a double range-separated hybrid. An even number of electrons was relaxed without spin, and then tested for a lower magnetic state in r²SCAN, but not in the hybrids. \"HSE06, relaxed\" has each structure converged again in HSE06. The search alone was at the k-point (½, ½, ½). A site is named by the metals about its O in the perfect film. A vacancy's site is the O's place that is left over when all O are matched to those by the least movement. The vacancy was relaxed at every O, and again with each near O halfway into it. Further starts came from a learned potential, which relaxed nine hard shakes at every O, and annealed the 16 lowest sites for 16 ps at up to 900 K. The neutral vacancy was relaxed at every O and about the lowest ionised forms, with metals drawn together, but had no anneal of its own, which may raise the level. A neutral form counts only if it keeps its electrons, though one that gives them to the conduction band may lie lower. A minimum or a hop wasn't kept if its atoms that move over 0.5 Å (16 or more, for a neutral form) form a chain across the cell, and so join their own images. A glass can relax for good when it's disturbed. So at low or limiting minima the defect was undone and the film relaxed, and any gain of over 0.05 eV was added back there, and at each minimum that is nearer to that film than to the first. That test can miss a gain, so a low site may still owe some of its depth to one. It can also find a gain that a form hadn't taken, which puts that form too high. A vacancy's O was put back in its own place and in other holes, 24 of them for the lowest sites. A minimum's chain across the cell was counted from the first film. But once the search had ended, up to two refused minima of charge +2 were tested further, if they lay over 0.05 eV under the lowest and had no chain as counted from a film that had relaxed for good. Each was kept if it stayed that low after more tests for a gain, and also after allowing for its change against plain vacancies in a cell four times as large. A gain that those tests found was also added back at any kept minimum that is nearer to its film than to every earlier one. The table's energies are r²SCAN single points at 540 eV on the search's structures. An O's lowest minimum may also be one that the search for hops came upon, and the low sites were searched hardest. The cell's lowest were relaxed again at 540 eV. A linear fit of ours, of the hybrids' energies to interatomic distances, then picked any further minima of charge +2 that a hybrid might put under the lowest, and up to three of those were converged too. One was passed over if it lay in another relaxed film, or if its own or a neighbour's undoing showed a gain in r²SCAN, or by that fit one of over half its depth in a hybrid. No value is the fit's. A formation energy has the Fermi level at the same method's conduction edge, with the atoms at rest, counts O from ½O₂ and H from ½H₂, and has Kumagai and Oba's correction for a charge's images, as the mean over the cell's converged structures at that charge. The level is the Fermi level at which the lowest forms that were found at the two charges tie, wherever they lie in the cell. It's counted from that edge, so one in the gap is negative. Lengths, charges and harmonic wavenumbers are r²SCAN's. In, Ga and Zn count as bonded to O within 2.65, 2.35 and 2.5 Å, and to H within 2.45, 2.2 and 2.25. A bond to O is broken or made if it passes that by 0.15 Å on both sides.", "film's_making": "The film is modelled by 8 cubic, periodic and stoichiometric cells of 168 atoms, with no surface and no hydrogen of their own. A learned potential cooled each from a melt, at 10 K/ps from 1,900 to 700 K, at no pressure. r²SCAN relaxed the cells to zero pressure, though a cube keeps a shear stress of about 1 GPa, and aged them: it put a vacancy (neutral, and +2) or a proton at each O, or a hydride beside each metal atom, relaxed, undid that and relaxed again, and kept any form that was over 0.04 eV lower with no O–O or metal–metal bond. A wider search can still find lower ones. A sputtered or ALD film isn't made so, and its structure may differ.", "known_errors": "In six cells of different compositions, r²SCAN's search for the ionised vacancy went on with more starts at every O, about 65% more hops and a longer anneal at 1,000 K, which lowered the lowest site in two, by 0.05 and 0.15 eV (2 and 10% of the long-range barrier). None of those cells was of lowered density. A minimum that is nearer to several relaxed films than to the first takes the greatest of their gains, which may be too much. At the search's own sites every method takes r²SCAN's gain, which the lowest has in about a third of the cells. Some of a site's depth in a hybrid may be a gain of the film's that r²SCAN lacks. The remaining tests were of defects at single sites in such films. Forms in five compositions were relaxed again in cells eight times as large, in r²SCAN at the lower cutoff and with no new search. Some bare vacancies then gave their electrons to the band, and fell by 0.4 to 1.5 eV (30% of r²SCAN's gap or more), so the small cell can hold forms that a film wouldn't. They were all three neutral ones whose filled level lay within 0.3 eV of the conduction edge, three of 13 from there to 0.7, and seven of nine at +1 within 0.6, but none of 13 deeper forms. With electrons kept at the defect, 39 levels moved by 0.05 eV (root mean square; 4% of that gap), and 81 formation energies by 0.06, but 20 others, in which more than five atoms move over 0.5 Å, by 0.18 (15%). At the same structures, 16 r²SCAN levels differed in VASP by 0.04 eV, and 40 formation energies by 0.07 (root mean squares; 3 and 5% of the gap). From each method's conduction edge, 29 levels lay on average 0.57 eV higher in r²SCAN than in the RPA with G₀W₀'s edge, and 0.40 higher in HSE06 (19 and 14% of G₀W₀'s gap). DD-PBE0's and HISS's differed from the RPA's by 2 and 5% of it (root mean squares), though their gaps are 17% wider.", "lab_check": "We found no measured thermodynamic level or formation energy of this defect in an amorphous film, so those and their trends with composition are unchecked. In crystalline ZnO, each method makes the vacancy deep, with no stable +1 charge, as is observed. Its filled level's depth there was 32% (1.0 eV) less than its absorption peak's energy in HSE06, which misses our bar of 0.8 eV, and 9 to 11% less in DD-PBE0 and HISS. With no bar set, 53 neutral vacancies' filled levels in amorphous InGaZnO₄ were compared with the mean optical depths of states in two sorts of transistor, which were put down to vacancies only by comparison with DFT. On average HSE06's were 17 and 31% too shallow, DD-PBE0's 36 and 13% too deep, and HISS's within 15%. HSE06's gap of amorphous InGaZnO₄ is 21% under measured ones, and DD-PBE0's and HISS's are 8 to 9% over.", "cell": {"name": "cell 3", "atoms": "In42 Ga14 Zn14 O98", "side_Å": 13.0, "film's_density_g/cm³": 6.27, "defects_per_cm³": "5e+20"}, "table_in_r²SCAN": {"columns": "the O that was taken out and its metals; after a plain relaxation, the O whose place is vacant, the furthest move of an atom in Å and the energy; and the energy of the lowest minimum that was found with the first O's place vacant. Energies are in eV, over the table's lowest.", "rows": ["70 In2Ga 70 0.9 2.07 2.07", "71 In2GaZn 71 1.1 1.79 1.07", "72 InGa2 72 1.0 1.53 1.42", "73 In3Zn 73 1.1 1.27 1.15", "74 In2GaZn 74 0.9 1.88 1.87", "75 In3Zn 75 0.7 1.47 1.47", "76 InGa2Zn 124 2.8 0.55 none", "77 In3Zn 77 0.8 1.61 1.61", "78 InGaZn2 78 1.0 1.35 1.35", "79 In2Ga 79 1.4 1.99 1.96", "80 InGaZn 80 1.0 2.51 1.97", "81 In3 114 2.6 0.48 none", "82 In2GaZn 82 0.5 2.09 1.89", "83 Ga3 83 1.7 2.04 2.04", "84 In3 114 2.5 0.20 1.37", "85 InZn2 85 0.6 1.72 1.31", "86 In4 86 0.7 2.46 2.42", "87 In3Ga 87 1.4 2.54 2.53", "88 In2Ga 88 0.9 2.34 2.34", "89 In2Ga 89 0.8 1.94 1.51", "90 In3 90 0.8 1.12 0.88", "91 In3Zn 91 0.6 1.16 1.16", "92 In2GaZn 92 0.7 2.00 1.66", "93 In4 93 0.4 2.06 2.06", "94 In2Ga 94 1.0 1.54 1.54", "95 In3 95 0.8 1.98 1.85", "96 In2Zn2 96 1.0 0.30 0.21", "97 In3 97 0.9 1.80 1.80", "98 In3Zn 163 2.8 0.50 none", "99 In3 99 1.0 1.14 1.14", "100 In4 100 1.3 1.03 1.03", "101 In2Ga 114 2.1 0.65 0.73", "102 In3Ga 102 0.6 1.00 0.75", "103 In4 103 0.8 1.72 1.70", "104 In3Zn 104 0.8 1.36 1.32", "105 In2Ga 105 1.1 2.28 2.28", "106 InZn2 106 1.1 2.01 1.28", "107 In2Ga 114 2.6 0.17 0.47", "108 In2Zn2 108 0.9 2.01 2.01", "109 InGaZn 109 1.2 0.19 0.09", "110 In2Zn2 163 2.4 0.50 1.38", "111 In3Ga 111 0.9 1.73 1.72", "112 In2Ga 112 0.8 1.58 1.24", "113 In3Zn 113 0.6 1.74 1.57", "114 In4Zn 114 0.6 0.20 0.00", "115 In2GaZn 115 0.9 1.85 1.85", "116 Ga2 116 0.7 2.19 1.59", "117 In3Ga 117 0.8 2.21 1.42", "118 InZn2 118 1.0 1.40 1.32", "119 In3Zn 119 1.0 2.03 1.74", "120 In3 120 0.8 0.88 0.88", "121 In2Ga 121 1.2 0.90 0.79", "122 InZn3 122 0.7 1.74 1.74", "123 InGaZn 123 1.1 1.97 1.84", "124 InGa2 124 1.1 0.55 0.47", "125 In4 125 0.6 1.34 1.34", "126 In3 126 0.4 2.26 2.26", "127 InGa2 127 1.5 1.21 1.21", "128 In4 128 0.9 1.13 0.58", "129 In3Zn 129 0.5 1.97 1.65", "130 In2GaZn 130 1.1 1.64 1.64", "131 InGaZn2 131 0.6 3.15 3.15", "132 In2Ga 132 0.7 1.71 0.82", "133 In2Ga 133 0.8 1.27 1.04", "134 In2Zn2 134 0.5 1.49 1.49", "135 In4 135 0.7 1.40 1.06", "136 In3Ga 136 0.9 2.16 2.16", "137 In2Zn2 137 0.5 1.03 1.03", "138 In3 138 0.9 1.80 1.73", "139 InGaZn 139 1.1 0.96 0.96", "140 In2GaZn 140 0.5 3.38 2.91", "141 In2Ga 141 0.8 1.45 1.26", "142 In3Zn 142 0.7 2.07 1.62", "143 In3Zn 100 2.2 1.03 none", "144 In2GaZn 144 1.1 0.37 0.37", "145 In2Ga 145 0.8 1.46 1.46", "146 In2Zn 146 1.1 1.68 1.68", "147 In3 147 0.7 1.51 1.26", "148 In2GaZn 102 2.9 0.88 2.45", "149 In3Zn 149 0.8 0.87 0.87", "150 Ga2Zn 150 1.1 1.68 1.27", "151 In3 151 0.6 1.89 1.79", "152 In4 152 0.6 1.77 1.77", "153 In2Ga2 153 0.9 1.61 1.61", "154 In4 154 0.3 1.47 1.47", "155 In3Ga 155 0.7 1.31 1.10", "156 In4 156 0.6 1.43 1.26", "157 InGaZn 157 1.0 1.59 1.48", "158 InGa2 158 0.7 1.85 1.83", "159 InGa2 159 0.8 1.04 0.99", "160 In4 160 1.1 1.47 0.96", "161 In4 161 0.6 0.75 0.63", "162 In2Zn 162 0.5 0.98 0.72", "163 In3Zn 163 0.7 0.50 0.30", "164 In4 164 0.6 1.77 1.77", "165 In4 163 2.5 0.47 none", "166 In2Zn2 166 0.6 2.17 2.00", "167 InGaZn 167 0.9 1.36 1.33"], "after_a_plain_relaxation": {"mean_eV": 1.49, "standard_deviation_eV": 0.64, "mean_by_metals_eV": {"InGa2": "1.23 at 5 sites", "In2Zn2": "1.25 at 6 sites", "In3Zn": "1.35 at 13 sites", "In3": "1.37 at 11 sites", "InGaZn": "1.43 at 6 sites", "In4": "1.45 at 14 sites", "In2Ga": "1.53 at 14 sites", "InZn2": "1.71 at 3 sites", "In2GaZn": "1.76 at 9 sites", "In3Ga": "1.83 at 6 sites"}}}, "cell's_gap_eV": {"r²SCAN": 1.14, "HSE06": 2.22, "DD-PBE0": 3.01, "HISS": 3.12, "HSE06, relaxed": 2.33}, "lowest_at_charge_+2": [{"site": "O 114 (In4Zn)", "its_metals_in_the_perfect_film_(and_how_many_O_each_has)": "In at 2.24 Å (6 O), In at 2.28 Å (5 O), In at 2.32 Å (6 O), Zn at 2.32 Å (5 O), In at 2.38 Å (6 O)", "film's_change": {"furthest_move": "Ga by 0.93 Å", "move_over_0.5_Å": "1 Ga, 2 In, 2 O and 1 Zn", "bonds_broken": "1 In–O, 1 Ga–O and 1 Zn–O", "bonds_made": "3 In–O, 1 Ga–O and 1 Zn–O"}, "atoms_within_3.5_Å_xyz": "In 1.05 -2.11 0.11; In 1.81 1.24 -1.03; O 0.09 0.93 -2.26; O 2.19 -0.84 -1.15; O 1.68 -1.06 1.77; Zn -1.33 2.20 0.88; O 0.44 2.68 0.15; O -0.52 -2.40 -1.21; In 0.13 -0.11 2.74; O -0.63 -2.38 1.47; O -1.67 0.82 2.21; In -0.52 -1.08 -2.79; Zn -1.96 1.41 -2.05; O 2.74 1.33 0.92; O -3.02 -1.08 -0.39; O -2.73 1.70 -0.37; Zn -3.26 0.08 1.21", "formation_energy_eV": {"r²SCAN": 1.69, "HSE06": 1.7, "DD-PBE0": 2.4, "HISS": 2.63, "HSE06, relaxed": 1.8}}, {"site": "O 114 (In4Zn)", "its_metals_in_the_perfect_film_(and_how_many_O_each_has)": "In at 2.24 Å (6 O), In at 2.28 Å (5 O), In at 2.32 Å (6 O), Zn at 2.32 Å (5 O), In at 2.38 Å (6 O)", "film's_change": {"furthest_move": "Ga by 1.19 Å", "move_over_0.5_Å": "2 Ga, 2 In, 4 O and 1 Zn", "bonds_broken": "2 In–O, 2 Ga–O and 1 Zn–O", "bonds_made": "5 In–O, 2 Ga–O and 1 Zn–O"}, "atoms_within_3.5_Å_xyz": "In 1.06 -2.08 0.09; O 0.08 0.92 -2.22; In 1.80 1.26 -1.03; O 2.23 -0.83 -1.14; O 1.70 -1.03 1.76; O -0.57 -2.40 -1.17; O 0.44 2.71 0.17; Zn -1.35 2.24 0.84; In 0.16 -0.11 2.77; O -0.59 -2.36 1.51; O -1.62 0.88 2.23; In -0.62 -1.08 -2.78; O 2.73 1.35 0.92; O -3.03 -1.02 -0.30; O -2.70 1.80 -0.44; Zn -2.16 1.28 -2.15; Zn -3.23 0.12 1.33", "formation_energy_eV": {"r²SCAN": 1.75, "HSE06": 1.79, "DD-PBE0": 2.49, "HISS": 2.78, "HSE06, relaxed": 1.88}}, {"site": "O 109 (InGaZn)", "its_metals_in_the_perfect_film_(and_how_many_O_each_has)": "Ga at 1.84 Å (4 O), Zn at 1.97 Å (4 O), In at 2.21 Å (6 O)", "film's_change": {"furthest_move": "Ga by 1.20 Å", "move_over_0.5_Å": "1 Ga, 2 O and 1 Zn", "bonds_broken": "1 Zn–O", "bonds_made": "1 In–O, 1 Ga–O and 1 Zn–O"}, "atoms_within_3.5_Å_xyz": "O -0.21 2.00 -0.70; Zn -1.92 1.18 -0.95; In -1.54 -1.07 1.80; O -2.73 -0.38 0.03; O -1.13 0.86 2.38; O -1.24 -1.71 -1.87; O 2.28 -0.60 1.58; In -0.56 2.59 1.30; O -0.48 -2.72 1.14; Ga 2.90 -0.83 -0.12; O 1.94 -2.14 -0.98; Ga 0.45 -2.37 -2.09; O 1.41 2.34 2.00; Zn 1.34 -2.43 1.99", "formation_energy_eV": {"r²SCAN": 1.78, "HSE06": 1.92, "DD-PBE0": 2.63, "HISS": 3.05, "HSE06, relaxed": 2.01}}, {"site": "O 109 (InGaZn)", "its_metals_in_the_perfect_film_(and_how_many_O_each_has)": "Ga at 1.84 Å (4 O), Zn at 1.97 Å (4 O), In at 2.21 Å (6 O)", "film's_change": {"furthest_move": "Ga by 1.23 Å", "move_over_0.5_Å": "2 Ga, 5 O and 1 Zn", "bonds_broken": "3 In–O, 1 Ga–O and 2 Zn–O", "bonds_made": "3 In–O, 3 Ga–O and 1 Zn–O"}, "atoms_within_3.5_Å_xyz": "O -0.06 2.00 -0.73; Zn -1.79 1.18 -0.95; In -1.47 -1.08 1.73; O -0.29 -2.46 0.81; O -0.98 0.87 2.27; O -2.66 -0.40 -0.02; O 2.29 -0.56 1.45; O -1.24 -1.80 -1.95; In -0.48 2.69 1.24; Ga 2.94 -0.81 -0.23; O 2.04 -2.13 -1.12; Ga 0.49 -2.41 -2.14; Zn 1.37 -2.38 1.86; In 1.16 0.67 3.15; O 1.52 2.45 1.90", "formation_energy_eV": {"r²SCAN": 1.81, "HSE06": 2.0, "DD-PBE0": 2.7, "HISS": 3.11, "HSE06, relaxed": 2.04}}], "lowest_at_charge_0,_from_225_starts": [{"site": "O 162 (In2Zn)", "trapped_electrons": {"of_the_highest_filled_level": "In with 3 O has 34% (and gains 0.87 e), Zn with 4 O has 7% (and gains 0.09 e)", "closest_of_those_metals": "In–Zn at 3.01 Å, against 3.37 in the perfect film"}, "film's_change": {"furthest_move": "O by 0.48 Å"}, "atoms_within_3.5_Å_xyz": "In -1.67 -0.41 -0.45; Zn 0.70 1.21 -1.36; O 1.85 1.29 0.44; O 1.66 -0.64 -1.57; In 2.27 -0.88 0.43; O -0.79 1.86 1.94; Ga 1.03 1.73 2.03; O -1.61 -1.35 2.28; O 1.35 0.11 2.80; O 1.45 -2.34 1.66; O -0.56 1.78 -2.65; Zn -1.91 0.53 2.77; Zn 1.19 -2.59 -1.92", "formation_energy_eV": {"r²SCAN": 2.38, "HSE06": 2.18, "DD-PBE0": 2.22, "HISS": 2.66, "HSE06, relaxed": 2.18}, "notes": ["Here, in r²SCAN, the highest filled level lies over the conduction edge or within 0.3 eV of it, so in a larger cell the band may take its electrons."]}, {"site": "O 85 (InZn2)", "trapped_electrons": {"of_the_highest_filled_level": "In with 3 O has 15% (and gains 0.53 e), Zn with 3 O has 13% (and gains 0.33 e), Zn with 3 O has 12% (and gains 0.33 e)", "closest_of_those_metals": "In–Zn at 2.59 Å, against 2.91 in the perfect film"}, "film's_change": {"furthest_move": "Zn by 0.59 Å", "move_over_0.5_Å": "1 Zn and 1 O", "bonds_broken": "1 Zn–O", "bonds_made": "1 In–O and 1 Zn–O"}, "atoms_within_3.5_Å_xyz": "Zn 1.12 -0.68 0.76; Zn -0.96 -1.11 -0.90; In 0.16 1.19 -1.34; O -2.57 0.07 -0.95; O 0.58 -1.57 2.43; O 2.83 0.40 0.75; O -1.77 -2.40 0.33; O 2.18 -1.10 -1.78; O -1.06 2.77 -0.84; O -0.59 -1.89 -2.65; O 2.07 1.98 -2.01", "formation_energy_eV": {"r²SCAN": 2.89, "HSE06": 2.72, "DD-PBE0": 2.75, "HISS": 3.14, "HSE06, relaxed": 2.72}}, {"site": "O 121 (In2Ga)", "trapped_electrons": {"of_the_highest_filled_level": "In with 4 O has 22% (and gains 0.73 e), In with 4 O has 12% (and gains 0.36 e)", "closest_of_those_metals": "In–In at 2.85 Å, against 3.19 in the perfect film"}, "film's_change": {"furthest_move": "O by 0.88 Å", "move_over_0.5_Å": "6 O, 1 Ga, 2 Zn and 1 In", "bonds_broken": "4 In–O, 2 Ga–O and 2 Zn–O", "bonds_made": "5 In–O, 2 Ga–O and 2 Zn–O"}, "atoms_within_3.5_Å_xyz": "Ga -0.62 -1.32 0.92; In 1.77 0.66 0.32; In 0.25 -0.19 -1.93; O -1.81 0.05 1.00; O -0.65 -1.93 -0.86; O 0.76 -0.73 2.09; O -1.31 2.40 -1.45; O 1.04 1.74 -2.42; In -3.31 0.20 -0.34; O 1.88 1.81 2.14; Ga 0.71 0.86 3.21; O 1.63 -2.96 0.48", "formation_energy_eV": {"r²SCAN": 2.96, "HSE06": 2.59, "DD-PBE0": 2.61, "HISS": 2.9, "HSE06, relaxed": 2.61}}], "level_(+2/0)_from_the_conduction_edge_eV": {"r²SCAN": 0.35, "HSE06": 0.24, "DD-PBE0": -0.09, "HISS": 0.01, "HSE06, relaxed": 0.19}, "methods_agree_on_its_sign": false, "notes": ["The defect was undone at 58 minima of charge +2, and the film gained under 0.05 eV at each."], "run_times": ["rough r²SCAN relaxations of a search, in our DFT code, 122 runs (167 atoms): 200 to 2,491 s each on 4 vCPUs (AMD EPYC, Intel Xeon).", "relaxations with a learned potential, and not DFT, 2 runs (167 atoms): 71 to 73 s each on one shared H100.", "anneals by molecular dynamics, and relaxations with a learned potential, and not DFT, 2 runs (167 atoms): 275 s each on one shared H100.", "r²SCAN single points at the search's sites, with the search for lower states, in our DFT code, 7 runs (167 atoms): 49 to 109 s each on one H100.", "r²SCAN relaxation and single point, in our DFT code, 11 runs (167 to 168 atoms): 212 to 854 s each on 8 vCPUs (AMD EPYC, Intel Xeon).", "single points in HSE06, DD-PBE0, HISS, with the search for lower states, in our DFT code, 23 runs (167 atoms): 42 to 87 s each on one H100.", "HSE06 relaxation and single point, in our DFT code, 10 runs (167 atoms): 24 to 42 s each on one H100.", "single points in HSE06, DD-PBE0, HISS, with the search for lower states, in our DFT code (168 atoms): 48 s on one H200.", "HSE06 relaxation and single point, in our DFT code (168 atoms): 31 s on one H200.", "rough r²SCAN relaxations of a search, in our DFT code (168 atoms): 112 s on 8 vCPUs (Intel Xeon).", "single points in r²SCAN, HSE06, DD-PBE0, HISS, with the search for lower states, in our DFT code (168 atoms): 135 s on one H200.", "single points in HSE06, with the search for lower states, in our DFT code (168 atoms): 39 s on one H200.", "the whole cell's rough r²SCAN force constants, by finite differences, in our DFT code, 20 runs (167 atoms): 132 to 180 s each on one H100.", "r²SCAN saddle search and single point, in our DFT code, 13 runs (167 atoms): 235 to 672 s each on 8 vCPUs (AMD EPYC, Intel Xeon).", "HSE06 saddle search and single point, in our DFT code, 12 runs (167 atoms): 30 to 80 s each on one H100.", "the molecule O₂ in each method, in our DFT code (2 atoms): 46 s on one H200."]}